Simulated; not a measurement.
{"formula": "NiRhF6", "space_group": "R-3", "property": "lattice thermal conductivity", "of": {"temperature_K": 300}, "method": {"name": "the phonons' Boltzmann equation with three-phonon, four-phonon and isotope scattering but none by spins, and wave-like tunnelling between branches, on forces from r²SCAN+U", "program": "The DFT code, phono3py 4.13 and FourPhonon 1.3, with our own scripts for the force constants", "known_error": "In our test of r²SCAN near 300 K on 44 crystals that are bonded in three dimensions, it lay typically 13% above single crystals' measured values and 50% above polycrystals', and one in ten was off by a factor of 2. None of those was a metal or a magnet, or held hydrogen."}, "notes": ["The crystal is taken as perfectly ordered, and any mixing of its elements on one kind of site, as in a solid solution, would usually lower the conductivity, and greatly if their masses differ widely.", "The conductivity is a mean over directions, for the perfect lattice as it is at 0 K, whether or not that survives to this temperature.", "The force constants were fitted to the forces in 170 randomly displaced supercells, with Born charges found by perturbation theory with PBEsol+U, on the crystal as relaxed in that, with a U of 6.2 eV on Ni and 3.5 eV on Rh.", "The forces are those of the ferromagnetic state that was calculated, at 0 K. Heat that the spins carry is left out, and so is their scattering of phonons. That scattering would lower the lattice's part, above all where the spins are disordered. In our test at 300 K, MnF₂, MnO and MnTe, and NiO and Fe₂O₃ with a U, came out at 0.7 to 1.4 times their measured conductivities, but Cr₂O₃ at 3.4 times.", "The strongest bonds set the cubic forces' share, which says little of a loosely held atom.", "The carriers' medians are weighted by the heat that each mode carries, and that of the free path needn't be the product of the other two. These medians follow whichever modes still carry the heat, so more scattering can raise them.", "Branches are counted from the lowest at each wavevector.", "The phonons' mesh has 1,089 wavevectors, and a listed mode's share of the heat is that of all its equivalent wavevectors together. The modes nearest Γ also stand for the longer waves that the mesh misses, so their shares, and those of the lowest frequencies, depend on the mesh.", "Tunnelling between branches is in the conductivity, and is left out of the shares of the heat and of the medians.", "The grains' walls are taken to scatter every phonon. The values by axis within one grain have the bulk crystal's tunnelling.", "The heat capacity and the diffusivity too are the vibrations' alone.", "Wavevectors q are in the reciprocal axes of the conventional cell.", "The remaining notes are on the crystal's structure and ground state.", "r²SCAN+U can choose the wrong magnetic order, or give one to a crystal that really has none."], "caution": "The crystal's structure or ground state is in some doubt; see the notes after the results.", "structure": {"cell": {"a": 4.933, "c": 13.535}, "sites": [["Ni", "3a", 0, 0, 0], ["Rh", "3b", 0, 0, 0.5], ["F", "18f", 0.01, 0.3584, 0.2495]], "relaxed_in": "r²SCAN+U (U = 2.4 eV on Ni)", "starting_structure": "a calculated one from the Materials Project"}, "values": {"conductivity_W_per_m_K": 10, "conductivity_by_axis_W_per_m_K": {"a": 9.2, "b": 9.2, "c": 13}, "isotopically_pure_conductivity_W_per_m_K": 10, "conductivity_in_100_nm_grains_W_per_m_K": 7.3, "conductivity_by_axis_within_one_100_nm_grain_W_per_m_K": {"a": 6.5, "b": 6.5, "c": 9.0}, "frequency_below_which_heat_is_carried_in_100_nm_grains_cm-1": {"50%": 80, "90%": 194}, "percent_of_heat_by_the_lowest_three_branches_in_100_nm_grains": 82, "lattice_thermal_diffusivity_mm2_per_s": 3.7, "isochoric_heat_capacity_MJ_per_m3_K": 2.85, "heat_carriers": {"median_free_path_nm": 32, "median_speed_km_per_s": 3.1, "median_lifetime_ps": 10.0, "percent_of_heat_capacity_that_carries_half_the_heat": 2.0}, "frequency_below_which_heat_is_carried_cm-1": {"50%": 67, "90%": 165}, "percent_of_heat_by_frequency_cm-1": {"0 to 25": 11, "25 to 50": 22, "50 to 75": 23, "75 to 100": 22, "100 to 125": 9, "125 to 150": 2, "150 to 175": 2, "175 to 200": 3, "200 to 225": 1, "225 to 250": 1, "over 250": 5}, "percent_of_heat_by_branch": {"1": 40, "2": 29, "3": 19, "4": 1, "5": 1, "6": 3, "7 to 24": 8}, "modes_that_carry_the_most_heat": [{"branch": 1, "at": "q = (1/11, 0, 0)", "equivalent_wavevectors": 6, "frequency_cm-1": 20, "speed_km_per_s": 4.1, "lifetime_ps": 76, "percent_of_heat": 4.9}, {"branch": 2, "at": "q = (1/11, 0, 0)", "equivalent_wavevectors": 6, "frequency_cm-1": 20, "speed_km_per_s": 3.9, "lifetime_ps": 49, "percent_of_heat": 2.8}, {"branch": 3, "at": "q = (1/11, 0, 0)", "equivalent_wavevectors": 6, "frequency_cm-1": 32, "speed_km_per_s": 5.1, "lifetime_ps": 26, "percent_of_heat": 2.7}, {"branch": 3, "at": "q = (0, 0, 1/3)", "equivalent_wavevectors": 2, "frequency_cm-1": 39, "speed_km_per_s": 4.7, "lifetime_ps": 45, "percent_of_heat": 1.8}, {"branch": 2, "at": "q = (0, 1/11, 1/3)", "equivalent_wavevectors": 6, "frequency_cm-1": 27, "speed_km_per_s": 3.3, "lifetime_ps": 38, "percent_of_heat": 1.6}, {"branch": 1, "at": "q = (2/11, 0, 0)", "equivalent_wavevectors": 6, "frequency_cm-1": 39, "speed_km_per_s": 4.0, "lifetime_ps": 29, "percent_of_heat": 1.4}, {"branch": 1, "at": "q = (1/11, 0, 1/3)", "equivalent_wavevectors": 6, "frequency_cm-1": 24, "speed_km_per_s": 2.3, "lifetime_ps": 69, "percent_of_heat": 1.4}, {"branch": 3, "at": "q = (1/11, 0, 1/3)", "equivalent_wavevectors": 6, "frequency_cm-1": 50, "speed_km_per_s": 4.7, "lifetime_ps": 16, "percent_of_heat": 1.4}], "heat_capacity_weighted_anharmonic_linewidth_percent_of_frequency": 2.3, "cubic_forces_at_classical_thermal_displacements_percent_of_harmonic": 18, "four_phonon_percent_of_heat_carrying_phonons_scattering": 8, "tunnelling_percent_of_conductivity": 3}, "ground_state": {"method": "r²SCAN+U", "program": "dft", "energy_above_hull_meV_per_atom": 0, "magnetic_order": "ferromagnetic"}, "notes_on_the_results": {"notes": ["The conductivity would be 8% higher without four-phonon scattering, and unchanged in the relaxation-time approximation.", "Our own correction for the longest sound waves, which phono3py's mesh samples poorly, gives 9% of the conductivity.", "Tunnelling isn't calculated again for the mean values without four-phonon scattering, with one isotope of each element and in grains, but is held at 0.34 W/(m K).", "By the fitted force constants, the lowest optical mode at Γ is 149 cm⁻¹, with 100% of its kinetic energy on F; and the lowest mode of the waves that double the cell, at q = (0, 1/2, 1), is 80 cm⁻¹, with 42% of its kinetic energy on Rh, 33% on F and 25% on Ni.", "A separate calculation of its harmonic spectrum, by frozen waves, found no imaginary mode at its own wavevectors.", "The remaining notes are on the crystal's structure and ground state.", "The crystal has moments on Rh, which has no U, and in our tests on such compounds the gap in r²SCAN+U was typically a third of HSE06's.", "The ground state leaves out spin–orbit coupling, which is strong on Rh, and can change or remove the moments, and with them the order and any gap."]}, "run_times": {"this_property": ["Drawing of randomly displaced supercells: 2 s on 4 vCPUs (AMD EPYC).", "r²SCAN+U single point, 174 runs (spin-polarised): from 25 s (24 atoms, 50 k-points) to 5.8 min (40 atoms, 45 k-points) on 16 vCPUs, summing to 3.0 h.", "PBEsol+U single point, 5 runs (8 atoms, spin-polarised): from 6 s (4×4×4 k-mesh, light settings) to 14 s (432 k-points) on 4 vCPUs (AMD EPYC), summing to 40 s.", "PBEsol+U search for the lowest filling of the orbitals, 2 runs (8 atoms, 3×3×3 k-mesh, spin-polarised, light settings): 3 to 17 s each on 4 vCPUs (AMD EPYC).", "PBEsol+U relaxation (8 atoms, 100 k-points, spin-polarised, 6 steps): 10 s on 4 vCPUs (AMD EPYC).", "PBEsol+U single point with band energies, 2 runs (8 atoms, 432 k-points, spin-polarised): 11 s (bands at 33 k-points) and 17 s (bands at 113 k-points) on 4 vCPUs (AMD EPYC).", "PBEsol+U DFPT permittivity and Born charges with their ground state (8 atoms, 245 k-points, spin-polarised): 88 s on 16 vCPUs (AMD EPYC).", "phono3py and FourPhonon, phonon Boltzmann transport with three-phonon scattering and randomly sampled four-phonon processes, after a fit of force constants to given forces (8 atoms, 1,089 three-phonon q-points): 3.1 min on 16 vCPUs (Intel Xeon).", "Together these used 49 vCPU-hours."]}}